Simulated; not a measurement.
{"formula": "BaCoRhAs2", "space_group": "I-4m2", "property": "magnetocrystalline anisotropy and orbital moments", "method": {"name": "r²SCAN with spin–orbit coupling, in the projected form, by second variation, summed by tetrahedra", "program": "dft", "known_error": "On 20 ferromagnetic metals in our tests, given their measured structures and orders, it had the measured easy direction for 16 and the anisotropy constant within a factor of two for 10, but another order can reverse its sign. r²SCAN has no unique form for spins that can tilt. On 60 random magnets with small cells, in the DFT code but with smearing, older PAW data and coarser k-meshes, the spin–orbit part in its multicollinear form, which we trust less, differed from the projected form's by a median of 21%, and had the other sign for 6. In the projected form, second variation came within 10% of self-consistent runs for 56 of the 58 of those that had both."}, "notes": ["In the calculated order, spins are opposed in all of the Co–Co pairs at 4.09 Å and in none at 5.79 Å. The real crystal's pattern can be another.", "The anisotropy is for 0 K, and includes the dipolar energy. We haven't tested the orbital moments against measurements.", "The remaining notes are on the crystal's structure and ground state.", "r²SCAN puts the magnetic metals Cr, Fe and Co too low in energy beside many of their compounds, so one that has been made can seem unstable, most of all where that element is among its competing phases.", "r²SCAN can give a metal moments that are too large, or that the real one lacks, and can choose the wrong order."], "values": {"anisotropy_constant_MJ_per_m3": 0.13, "anisotropy_energy_meV_per_magnetic_atom": 0.083, "easy_axis": "[110]", "hard_axis": "c", "direction_is_clear_of_the_k_point_error": true, "orbital_moments_μB": {"spins along [110]": {"Co": 0.07}, "spins along [1 −1 0]": {"Co": 0.068}}}, "structure": {"cell": {"a": 4.092, "c": 12.52}, "sites": [["Ba", "2a", 0, 0, 0], ["Co", "2c", 0, 0.5, 0.25], ["Rh", "2d", 0, 0.5, 0.75], ["As", "4e", 0, 0, 0.3497]], "relaxed_in": "r²SCAN", "starting_structure": "a calculated one from the Alexandria database"}, "ground_state": {"method": "r²SCAN", "program": "dft", "energy_above_hull_meV_per_atom": 4, "magnetic_order": "antiferromagnetic"}, "notes_on_the_results": {"notes": ["Spin–orbit coupling is added to the collinear state by second variation. In r²SCAN the spin moments within atomic spheres are Co ±1.47 μB.", "The easiest direction is [110]. Spins along [1 −1 0] cost 0.083 meV per magnetic atom more, and along c, the hardest, 0.340. The barrier between the first two is K = 0.127 MJ/m³, to within about 0.007 from the k-points and how they are summed. The order has less symmetry than the crystal, and this is for the domain whose spins are reversed by the shortest step along [1 −1 1] and kept by that along [111].", "In meV per magnetic atom, the energy along [1 −1 0] less that along [110] is made of +0.074 from spin–orbit coupling in second variation with smearing, +0.009 from removing the smearing and +0.000 from the dipolar fields between the atoms (without a sample's shape). Half the change in each element's spin–orbit energy is Ba +0.011, Co +0.042, Rh +0.018, As +0.005. That splits what two elements cause together equally between them, and would add up to the first part if second order were exact.", "Orbital moments are means over a site's atoms, projected on orthogonalised (Löwdin) atomic orbitals, in second variation, and positive where parallel to the atom's spin.", "The dipolar part is summed over the spin density of the run without spin–orbit coupling. It leaves out each atom's field on itself, taking an atom to be all the points that lie nearest to it.", "In its projected form, r²SCAN sees the spin density only along the direction that is being tested, so a tilt of the spins away from that direction has no exchange field.", "The finest k-mesh has 2,048 points. The directions' energies are summed on it by tetrahedra, which have no smearing but converge more slowly with the k-mesh. The density, the spin and orbital moments and the elements' shares have a Gaussian smearing of 0.1 eV. The PAW data and the cutoff, of 561 eV, are the defaults of the DFT code."]}, "run_times": {"this_property": ["r²SCAN single point (10 atoms, 256 k-points, spin-polarised): 34 s on 8 vCPUs (Intel Xeon).", "NumPy and SciPy, dipolar sum over the spin density: 7 s on 8 vCPUs (Intel Xeon).", "r²SCAN single point with force-theorem magnetic anisotropy, continued from the converged state, 2 runs (10 atoms, 256 k-points, spin-polarised): 3.7 min and 30 min (2,048-point k-mesh for the non-self-consistent bands) on 8 vCPUs (Intel Xeon).", "Together these used 4.6 vCPU-hours."]}}